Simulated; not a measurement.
{"formula": "AgInSbS4", "space_group": "Imma", "property": "surface energy and work function", "of": {"face": "(0 1 1)", "terminations": ["In, with Ag at 0.83 Å beneath it as cut", "Ag, with 4 S at 0.81 Å beneath it as cut"]}, "method": {"name": "r²SCAN on a slab", "program": "dft", "known_error": "In our r²SCAN tests, work functions were 0.2 eV too low on average and up to 0.7 (37 faces of 16 crystals), and five elements' mean surface energies within 21% of measurement; compounds' are untested."}, "notes": ["The surface stress is rough: in our test on one face of a metal, it went from 0.8 to 1.9 N/m with the mesh and the thickness.", "The cut breaks 5.8 In–S (2.62 to 2.68 Å) and 3.9 Ag–S (2.52 Å) bonds per nm², for the two new faces together.", "The slab's two sides differ, so its energy and stress are their means, and any pair of numbers is in the order of the terminations.", "The slab is bare and stoichiometric. A learned potential (PET-OMat) chose its cut and starting positions, from which r²SCAN relaxed it, with its middle held. A reconstruction may have been missed, and no other thickness was tried.", "The values leave out spin–orbit coupling."], "caution": "Some of these results are doubtful; see the notes after them.", "structure": {"cell": {"a": 7.624, "b": 7.689, "c": 11.083}, "sites": [["Ag", "4e", 0, 0.25, 0.6189], ["In", "4a", 0, 0, 0], ["Sb", "4c", 0.25, 0.25, 0.25], ["S", "8h", 0, 0.0078, 0.2414], ["S", "8i", 0.233, 0.25, 0.0117]], "relaxed_in": "r²SCAN", "starting_structure": "a calculated one from the Alexandria database", "slab": {"atoms": 28, "thickness_A": 12.6, "surface_cell": {"a": 7.62, "b": 7.75, "gamma": 60.5}}}, "values": {"mean_surface_energy_J_per_m2": 0.4, "work_function_eV": [4.8, 5.84], "mean_tensile_surface_stress_averaged_over_directions_N_per_m": 0.5, "outer_atoms_move_out_from_slab_middle_A": [{"In": 0.31}, {"Ag": -1.36}]}, "ground_state": {"method": "r²SCAN", "program": "dft", "energy_above_hull_meV_per_atom": 38, "magnetic_order": "none"}, "notes_on_the_results": {"notes": ["Relaxing moves Ag atoms by up to 1.4 Å, so the values are of a face that has rearranged, and may no longer end as it was cut.", "The atoms of so soft a crystal can stay where the learned potential left them, with forces under the limit, so the outer atoms' moves are unsure.", "Another cut of this face gives 0.38 J/m²."]}, "run_times": {"this_property": ["The learned potential PET-OMat, first guess at the structure, which DFT may not use (14 atoms): 8 s on 4 vCPUs (AMD EPYC).", "The learned potential PET-OMat, screening and relaxations of candidate slabs, 3 runs (at most 112 atoms): from 97 s (1 face) to 7.8 min (12 faces) on 16 vCPUs (Intel Xeon), summing to 11 min.", "r²SCAN relaxation in a fixed cell, 6 runs (cell with vacuum): from 34 s (28 atoms, 25 k-points, 6 steps) to 4.0 min (112 atoms, 9 k-points, 9 steps) on 16 vCPUs (AMD EPYC), summing to 14 min.", "r²SCAN single point, 12 runs: from 43 s (14 atoms, 800 k-points) to 3.7 min (112 atoms, 20 k-points, cell with vacuum) on 16 vCPUs (AMD EPYC), summing to 21 min.", "Together these used 12 vCPU-hours.", "These runs were for 6 cuts of its faces together."]}}